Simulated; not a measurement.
{"formula": "Y2Au4GaAl3", "space_group": "P-4m2", "property": "relaxed structure and formation energy", "method": {"name": "r²SCAN", "program": "our DFT code", "known_error": "On alloys and other crystals with few anions or none in our tests, it missed measured formation enthalpies by 0.05 eV per atom and volumes by 1.5% on average. Its competing phases and elements may have used any of our builds. Put on one zero, their energies agreed within 0.13 meV per atom in nine of ten, but about one magnetic run in fifty ended in another state."}, "notes": ["A learned potential took the relaxation's first steps, and DFT finished it. No distortion of lower symmetry was looked for, except any that an order of spins or orbitals brings, so the crystal may be unstable against one.", "The values with spin–orbit coupling rest on a further run, with no atom moved. All the others leave it out. In our tests on six compounds, our DFT code and VASP differed by 0.01 eV per atom on average in the coupling's effect on the formation energy.", "The hull is built from a list of measured and predicted phases of these elements, in the same method. Most of those were relaxed by a learned potential and then loosely by DFT, which in a few left the potential's cell as it was.", "In our tests the cohesive energies of 22 transition metals missed by 0.4 eV per atom on average, and a compound carries its elements' errors in proportion.", "The states at the Fermi level are averaged over about 0.1 eV.", "A label such as Au1 counts that element's sites, in the structure's order.", "The formation energy is relative to hcp Y (ferromagnetic in r²SCAN, unlike the real metal; the moments lower that metal by about 40 meV per Y atom), fcc Au, α-Ga and fcc Al.", "Our list of phases has no other structure of this formula, so none was compared."], "structure": {"cell": {"a": 4.31, "c": 10.487}, "sites": [["Y", "2g", 0, 0.5, 0.2501], ["Au", "1a", 0, 0, 0], ["Au", "1b", 0.5, 0.5, 0], ["Au", "2g", 0, 0.5, 0.6352], ["Ga", "1c", 0.5, 0.5, 0.5], ["Al", "1d", 0, 0, 0.5], ["Al", "2g", 0, 0.5, 0.8689]], "relaxed_in": "r²SCAN", "before_relaxation": {"source": "a calculated one from the Alexandria database", "space_group": "P-4m2", "cell": {"a": 4.339, "c": 10.578}, "sites": [["Y", "2g", 0, 0.5, 0.2486], ["Au", "1a", 0, 0, 0], ["Au", "1b", 0.5, 0.5, 0], ["Au", "2g", 0, 0.5, 0.6358], ["Ga", "1c", 0.5, 0.5, 0.5], ["Al", "1d", 0, 0, 0.5], ["Al", "2g", 0, 0.5, 0.8683]]}}, "values": {"formation_energy_eV_per_atom": -0.753, "energy_above_hull_meV_per_atom": 9, "cohesive_energy_eV_per_atom": 4.31, "band_gap_eV": 0.0, "states_at_fermi_level_per_eV_per_atom": 0.4, "unenhanced_sommerfeld_coefficient_mJ_per_K2_per_mol_of_atoms": 0.94, "density_g_per_cm3": 9.52, "volume_Å3_per_atom": 19.48, "magnetic_order": "none", "formation_energy_with_spin_orbit_eV_per_atom": -0.785, "band_gap_with_spin_orbit_eV": 0.0, "states_at_fermi_level_with_spin_orbit_per_eV_per_atom": 0.39, "dimensions_of_bonding": 3, "is_polar": false, "nearest_neighbours_Å": {"Au–Al": 2.45, "Au–Ga": 2.58, "Y–Au": 3.28}, "neighbours": {"Y": "8 Au (4 at 3.28 and 4 at 3.39 Å), 6 Al (4 at 3.29 and 2 at 3.39 Å) and 2 Ga at 3.39 Å", "Au1 and Au2": "4 Al at 2.56 Å, 4 Au at 3.05 Å and 4 Y at 3.39 Å [distorted cuboctahedron]", "Au3": "3 Al (1 at 2.45 and 2 at 2.58 Å), 2 Ga at 2.58 Å and 4 Y at 3.28 Å", "Ga": "4 Au at 2.58 Å, 4 Al at 3.05 Å and 4 Y at 3.39 Å [distorted cuboctahedron]", "Al1": "4 Au at 2.58 Å, 4 Ga at 3.05 Å and 4 Y at 3.39 Å [distorted cuboctahedron]", "Al2": "5 Au (1 at 2.45 and 4 at 2.56 Å) and 4 Y at 3.29 Å"}, "lowest_mixture_of_other_formulas": [{"formula": "YAu2Al2", "space_group": "P4/nmm", "share_of_atoms": 0.5, "formation_energy_eV_per_atom": -0.786, "structure_is_by_analogy": true}, {"formula": "YAu2GaAl", "space_group": "P4/nmm", "share_of_atoms": 0.5, "formation_energy_eV_per_atom": -0.738, "structure_is_from": "OQMD"}], "energy_above_that_mixture_meV_per_atom": 9}, "notes_on_the_results": {"notes": ["No lower state came from starting with parallel or opposed spins."]}, "run_times": {"relaxation_and_ground_state": ["The learned potential PET-MAD, first guess at the structure, which DFT may not use (10 atoms): 11 s on 4 vCPUs (AMD EPYC).", "Our DFT code, r²SCAN single point, 8 runs (10 atoms): from 10 s (196 k-points, light settings) to 37 s (192 k-points, spin-polarised, light settings) on 4 vCPUs (AMD EPYC), summing to 2.6 min.", "Our DFT code, r²SCAN single point, 4 runs (20 atoms, spin-polarised, light settings): from 16 s (98 k-points) to 24 s (96 k-points) on 16 vCPUs (AMD EPYC), summing to 80 s.", "Our DFT code, r²SCAN relaxation (10 atoms, 196 k-points, 5 steps): 18 s on 4 vCPUs (AMD EPYC).", "Our DFT code, r²SCAN relaxation (10 atoms, 432 k-points, 4 steps): 14 s on 16 vCPUs (AMD EPYC).", "Our DFT code, r²SCAN single point with band energies (10 atoms, 256 k-points, bands at 115 k-points): 13 s on 16 vCPUs (AMD EPYC).", "Our DFT code, r²SCAN single point with density of states (10 atoms, 147 k-points, 1,176-point k-mesh for the density of states): 10 s on 16 vCPUs (AMD EPYC).", "Our DFT code, r²SCAN+SOC single point with density of states (10 atoms, 147 k-points, 1,176-point k-mesh for the density of states): 32 s on 16 vCPUs (AMD EPYC).", "Together these used 52 vCPU-minutes."]}}